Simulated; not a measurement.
{"series": "Loss of OH from MMe(OH) as a radical, in the gas", "what_changes": "the central atom, M", "about": "These values are gathered from the members' own records, and the series may have further members that aren't given here. A pair of members is compared in the methods that have both. The methods disagree on it if two put it in opposite orders, each by more than any stated margin, and it's otherwise too close to tell if one is within that margin. Signs are counted likewise. A percentage is null where the mean size is within the margin. Agreement between methods doesn't show that they're right.", "quantities": [{"quantity": "the reaction's enthalpy at 298 K, in kJ/mol", "methods_and_checks": ["Single points, in Gaussian bases, on PBE0-D3(BJ) structures, with shared vibrational and spin–orbit terms. CCSD(T) is in a triple-zeta basis, with MP2's correction to quadruple zeta. A member may never have been made. The check that follows covers only the members that are marked as within it. On 36 measured main-group bond enthalpies (nearly all to H, halogens or alkyls, and none of them to Ga or In), ωB97M-V is off by a mean of 10 kJ/mol (3.1%), and passes the marks that were set beforehand."], "members": [{"member": "ZnMe(OH)", "ωB97M-V": 426.2, "PBE0-D3(BJ)": 411.1, "r²SCAN-D4": 417.0, "ωB97M(2)": 434.0, "CCSD(T)": 438.9}, {"member": "SeMe(OH)", "ωB97M-V": 263.2, "PBE0-D3(BJ)": 260.0, "r²SCAN-D4": 258.0, "ωB97M(2)": 271.6, "CCSD(T)": 263.0}, {"member": "TeMe(OH)", "note": "TeMe has a degenerate ground state, whose spin–orbit lowering (about 22 kJ/mol to first order) is treated only roughly, and may be missed in part or wholly. Every method shares that error.", "ωB97M-V": 256.4, "PBE0-D3(BJ)": 252.6, "r²SCAN-D4": 251.9, "ωB97M(2)": 264.8, "CCSD(T)": 258.1}], "agreement": {"margin": 4.0, "all methods": {"on_each_member's_sign": {"agree": 3, "disagree": 0}, "on_each_pair's_order": {"agree": 3, "disagree": 0}}, "PBE0-D3(BJ) against ωB97M-V": {"on_each_member's_sign": {"agree": 3, "disagree": 0}, "on_each_pair's_order": {"agree": 3, "disagree": 0}, "mean_difference": -7.37, "mean_absolute_difference_as_percent_of_the_mean_size": 2.3, "mean_absolute_difference_in_changes_between_members_as_percent_of_their_mean_size": 7.0}, "r²SCAN-D4 against ωB97M-V": {"on_each_member's_sign": {"agree": 3, "disagree": 0}, "on_each_pair's_order": {"agree": 3, "disagree": 0}, "mean_difference": -6.3, "mean_absolute_difference_as_percent_of_the_mean_size": 2.0, "mean_absolute_difference_in_changes_between_members_as_percent_of_their_mean_size": 2.8}, "ωB97M(2) against ωB97M-V": {"on_each_member's_sign": {"agree": 3, "disagree": 0}, "on_each_pair's_order": {"agree": 3, "disagree": 0}, "mean_difference": 8.2, "mean_absolute_difference_as_percent_of_the_mean_size": 2.6, "mean_absolute_difference_in_changes_between_members_as_percent_of_their_mean_size": 0.4}, "CCSD(T) against ωB97M-V": {"on_each_member's_sign": {"agree": 3, "disagree": 0}, "on_each_pair's_order": {"agree": 3, "disagree": 0}, "mean_difference": 4.73, "mean_absolute_difference_as_percent_of_the_mean_size": 1.5, "mean_absolute_difference_in_changes_between_members_as_percent_of_their_mean_size": 7.6}}}, {"quantity": "the length of the bond that breaks, in Å", "methods_and_checks": ["Relaxed in PBE0-D3(BJ), in the DFT code. On 33 measured gas-phase bond lengths, PBE0-D3(BJ) is off by a mean of 0.009 Å (0.5%), and passes the marks that were set beforehand."], "members": [{"member": "ZnMe(OH)", "PBE0-D3(BJ)": 1.769}, {"member": "SeMe(OH)", "PBE0-D3(BJ)": 1.804}, {"member": "TeMe(OH)", "PBE0-D3(BJ)": 1.968}]}]}